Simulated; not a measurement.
{"formula": "Y2NbCo2", "space_group": "Immm", "property": "plasma frequency and Fermi velocity", "method": {"name": "r²SCAN", "program": "The DFT code and BoltzTraP2 26.3.1", "known_error": "In our tests on 28 metals, its plasma frequencies missed the measured ones by 13% in the median and were mostly too high, most of all in the magnets Fe and FeSn, at 1.7 and 2.6 times the measured."}, "notes": ["BoltzTraP2 interpolated the bands from 2158 irreducible k-points. The sums over the Fermi surface are at 300 K, without spin–orbit coupling. The plasma frequency is Drude's, unscreened. All electrons are taken to have one mean free path λ, which isn't calculated. Correlations that make electrons heavier are left out.", "These are the figures of the magnetic order that is given, and can change much with that order.", "The remaining notes are on the crystal's structure and ground state.", "r²SCAN puts the magnetic metals Cr, Fe and Co too low in energy beside many of their compounds, so one that has been made can seem unstable, most of all where that element is among its competing phases.", "r²SCAN can give a metal moments that are too large, or that the real one lacks, and can choose the wrong order."], "structure": {"cell": {"a": 3.91, "b": 5.41, "c": 9.203}, "sites": [["Y", "4i", 0, 0, 0.2963], ["Nb", "2b", 0, 0.5, 0.5], ["Co", "4g", 0, 0.2822, 0]], "relaxed_in": "r²SCAN", "starting_structure": "a calculated one from the Alexandria database"}, "values": {"plasma_frequency_eV": 2.73, "rms_fermi_velocity_1e5_m_per_s": 2.74, "resistivity_times_mean_free_path_1e-16_ohm_m2": 19.9, "lowest_plasma_frequency_eV": 1.87, "highest_plasma_frequency_eV": 3.62, "resistivity_times_mean_free_path_along_best_axis_1e-16_ohm_m2": 12.0, "resistivity_times_mean_free_path_along_worst_axis_1e-16_ohm_m2": 39.2}, "ground_state": {"method": "r²SCAN", "program": "dft", "energy_above_hull_meV_per_atom": 64, "magnetic_order": "antiferromagnetic"}, "notes_on_the_results": {"notes": ["The plasma frequency is 3.62 eV along b, 2.40 along a and 1.87 along c, with a root mean square of 2.73. On their own k-mesh, these sums have 0.74 states per eV and atom at the Fermi level.", "The resistivity times λ is 12.0 × 10⁻¹⁶ Ω m² along b, 24.0 along a and 39.2 along c, with a harmonic mean of 19.9."]}, "run_times": {"this_property": ["r²SCAN single point with band energies, 11 runs (10 atoms, 480 k-points, spin-polarised): from 31 s (bands at 116 k-points) to 60 s (bands at 540 k-points) on 16 vCPUs (AMD EPYC), summing to 9.4 min.", "BoltzTraP2, band interpolation and Boltzmann transport, 4 runs (10 atoms, 16 bands): from 4 s (116 irreducible k-points) to 26 s (2,158 irreducible k-points) on 4 vCPUs (AMD EPYC), summing to 42 s.", "Together these used 2.6 vCPU-hours."]}}